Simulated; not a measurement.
{"formula": "V4Mo5", "space_group": "C2/m", "property": "orbital make-up of the electronic states", "method": {"name": "r²SCAN, with Löwdin's projections of the states", "program": "our DFT code", "known_error": "In our tests on 61 crystals, our DFT code and VASP agreed within 0.05 eV on a centre and 1 point on a share nine times in ten, but another choice of orbitals often changes a share by 10 to 60% of itself, and typically moves a centre by 0.1 eV, or by 0.3 for an early metal's d and 0.7 for a metal's p."}, "notes": ["Our DFT code projects the states on free atoms' orbitals, made orthogonal by Löwdin's method, and our own script averages over energy, so counts and shares are approximate.", "A shell's centre is the mean energy of the middle 80% of its filled states, over all its element's atoms, and its marks are the means around their 10% and 90% points. Its count includes its share of the bonds, so a formally empty shell has one too.", "Energies are from the Fermi level, and states are counted down to −17 eV. A shell may have gaps between its marks, so its centre is a mean and needn't be a level. Weight in a distant band can pull a mark far out, and the centre too.", "Densities of states are of both spins, and are converged to about 5%, except beside narrow peaks and in dips. Those at the Fermi level are averaged over about 0.1 eV, so beside a steep edge they take in its tail.", "The rest of the states lies in shells that aren't named, such as most elements' outer s, or in no orbital, as between the atoms. Most metals' empty p shells aren't projected on, so their neighbours' counts and shares take in part of that weight."], "structure": {"cell": {"a": 9.31, "b": 4.312, "c": 8.012, "beta": 125.81}, "sites": [["V", "4i", 0.3315, 0, 0.3356], ["V", "4i", 0.4416, 0, 0.7764], ["Mo", "2a", 0, 0, 0], ["Mo", "4i", 0.1106, 0, 0.4449], ["Mo", "4i", 0.2215, 0, 0.8893]], "relaxed_in": "r²SCAN", "starting_structure": "a calculated one from the Open Quantum Materials Database"}, "values": {"filled_shells": {"V 3d": {"electrons_per_atom": 3.9, "centre_eV": -1.66, "lower_mark_eV": -3.6, "upper_mark_eV": -0.4}, "Mo 4d": {"electrons_per_atom": 5.3, "centre_eV": -2.36, "lower_mark_eV": -4.0, "upper_mark_eV": -0.7}}, "states_at_the_fermi_level_per_eV_per_atom": 0.57, "mean_states_per_eV_per_atom_in_ranges_from_the_fermi_level": {"−1.5 to 0 eV": 1.25, "−0.3 to 0 eV": 0.69, "0 to 0.3 eV": 0.53, "0 to 1.5 eV": 0.68}, "shares_at_the_fermi_level_percent": {"V 3d": 52, "Mo 4d": 30, "the rest": 19}, "states_at_the_fermi_level_per_eV_per_atom_of_its_element": {"V 3d": 0.66, "Mo 4d": 0.31}}, "ground_state": {"method": "r²SCAN", "program": "our DFT code", "energy_above_hull_meV_per_atom": 0, "magnetic_order": "none"}, "notes_on_the_results": {"notes": ["Within 1.5 eV of the Fermi level the density of states, per eV and atom and averaged over about 0.1 eV, is highest (1.77) at −0.85 eV. It stays above half of that from −2.63 to −0.28 eV, which reaches beyond those 1.5 eV. Within 1.5 eV of the Fermi level it is lowest (0.51) at +0.55 eV."]}, "run_times": {"this_property": ["Our DFT code, r²SCAN single point with density of states (9 atoms, 10×10×10 k-mesh, 18×18×18 k-mesh for the density of states): 70 s on 16 vCPUs (AMD EPYC)."]}}